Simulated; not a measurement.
{"formula": "Mg5CuAu4", "space_group": "P4/mmm", "property": "plasma frequency and Fermi velocity", "method": {"name": "r²SCAN", "program": "The DFT code and BoltzTraP2 26.3.1", "known_error": "In our tests on 28 metals, its plasma frequencies missed the measured ones by 13% in the median and were mostly too high, most of all in the magnets Fe and FeSn, at 1.7 and 2.6 times the measured."}, "notes": ["BoltzTraP2 interpolated the bands from 795 irreducible k-points. The sums over the Fermi surface are at 300 K, without spin–orbit coupling. The plasma frequency is Drude's, unscreened. All electrons are taken to have one mean free path λ, which isn't calculated. Correlations that make electrons heavier are left out."], "structure": {"cell": {"a": 3.254, "c": 16.107}, "sites": [["Mg", "1a", 0, 0, 0], ["Mg", "2g", 0, 0, 0.2046], ["Mg", "2g", 0, 0, 0.4066], ["Cu", "1d", 0.5, 0.5, 0.5], ["Au", "2h", 0.5, 0.5, 0.1027], ["Au", "2h", 0.5, 0.5, 0.3078]], "relaxed_in": "r²SCAN", "starting_structure": "a calculated one from the Alexandria database"}, "values": {"plasma_frequency_eV": 8.11, "rms_fermi_velocity_1e5_m_per_s": 12.7, "resistivity_times_mean_free_path_1e-16_ohm_m2": 9.77, "lowest_plasma_frequency_eV": 8.0, "highest_plasma_frequency_eV": 8.17, "resistivity_times_mean_free_path_along_best_axis_1e-16_ohm_m2": 9.47, "resistivity_times_mean_free_path_along_worst_axis_1e-16_ohm_m2": 10.4}, "ground_state": {"method": "r²SCAN", "program": "dft", "energy_above_hull_meV_per_atom": 25, "magnetic_order": "none"}, "notes_on_the_results": {"notes": ["The plasma frequency is 8.17 eV in the ab plane and 8.00 along c, with a root mean square of 8.11. On their own k-mesh, these sums have 0.27 states per eV and atom at the Fermi level.", "The resistivity times λ is 9.47 × 10⁻¹⁶ Ω m² in the ab plane and 10.4 along c, with a harmonic mean of 9.77."]}, "run_times": {"this_property": ["r²SCAN single point with band energies (10 atoms, 288 k-points, bands at 56 k-points): 20 s on 4 vCPUs (AMD EPYC).", "r²SCAN single point with band energies, 6 runs (10 atoms, 288 k-points): from 11 s (bands at 128 k-points) to 21 s (bands at 320 k-points) on 16 vCPUs (AMD EPYC), summing to 1.7 min.", "BoltzTraP2, band interpolation and Boltzmann transport, 4 runs (10 atoms, 8 bands): from 13 s (56 irreducible k-points) to 20 s (795 irreducible k-points) on 4 vCPUs (Intel Xeon), summing to 60 s.", "Together these used 33 vCPU-minutes."]}}